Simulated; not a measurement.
{"formula": "NaIn2NpBr6", "space_group": "R3", "property": "band gap", "method": {"name": "HSE06, without phonons or spin–orbit coupling", "program": "dft", "known_error": "We have no test on such magnets, and in our tests on four magnetic dioxides of actinides HSE06 missed the measured gap by 0.3 eV on average."}, "notes": ["The least direct gap is taken within one spin.", "Spin–orbit coupling, which is left out, splits a partly filled f shell, and may change this gap markedly.", "Coordinates of k are in the reciprocal axes of the conventional cell.", "The remaining notes are on the crystal's structure and ground state.", "A partly filled 5f shell has several states in r²SCAN, and a calculation can end in one that is up to 0.1 eV per atom above the lowest, with another gap and another ranking of the magnetic orders.", "The ground state's moments on neptunium are the spins alone, without the orbital moments that spin–orbit coupling brings. The real moments on neptunium, and their order, may be quite different, or they may vanish.", "r²SCAN puts the filled 5f levels of neptunium too high and the empty ones too low, so the real gap may be much wider than r²SCAN's, as it was by 1.5 to 2 eV in our tests of three dioxides.", "r²SCAN+rVV10 can choose the wrong magnetic order, or give one to a crystal that really has none."], "caution": "The crystal's structure or ground state is in some doubt; see the notes after the results.", "values": {"band_gap_eV": 3.6, "gap_type": "indirect, but nearly direct", "valence_top_at": "zone-boundary point k = (0, 0, 1.5)", "conduction_bottom_at": "zone-boundary point k = (0.5, 0, 0.5)", "least_direct_gap_eV": 3.61, "least_direct_gap_at": "zone-boundary point k = (0, 0, 1.5)", "band_gap_with_spin_orbit_eV": null}, "structure": {"cell": {"a": 7.923, "c": 19.165}, "sites": [["Na", "3a", 0, 0, 0], ["In", "3a", 0, 0, 0.2196], ["In", "3a", 0, 0, 0.7252], ["Np", "3a", 0, 0, 0.5051], ["Br", "9b", 0.0102, 0.5926, 0.7615], ["Br", "9b", 0.0259, 0.4138, 0.2674]], "relaxed_in": "r²SCAN+rVV10", "starting_structure": "a calculated one from the Alexandria database"}, "ground_state": {"method": "r²SCAN+rVV10", "program": "dft", "energy_above_hull_meV_per_atom": 61, "band_gap_eV": 1.88, "band_gap_with_spin_orbit_eV": 1.81, "magnetic_order": "ferromagnetic", "kind_of_order_is_decided_in_this_method": false}, "notes_on_the_results": {"notes": ["Both edges belong to the majority spin.", "HSE06 with spin–orbit coupling isn't set up here for magnets. The change that the coupling makes in r²SCAN+rVV10 would leave a gap of 3.53 eV, but what it does to this partly filled shell there needn't hold in HSE06.", "The remaining notes are on the crystal's structure and ground state.", "The magnetic order is undecided, since the lowest states are too close to rank with confidence. The spins lie 7.9 Å or more apart and hardly couple, so they would be paramagnetic at all but the lowest temperatures."]}, "run_times": {"this_property": ["HSE06 single point with band energies, 2 runs (10 atoms, 3×3×3 k-mesh, bands at 3 k-points, spin-polarised): 3.2 to 7.7 min each on 16 vCPUs (Intel Xeon).", "PBEsol+U single point, 3 runs (10 atoms, 2×2×2 k-mesh, spin-polarised): 7 to 49 s each on 4 vCPUs (Intel Xeon), summing to 84 s.", "PBEsol+U search for the lowest filling of the orbitals (10 atoms, 2×2×2 k-mesh, spin-polarised, light settings): 34 s on 4 vCPUs (Intel Xeon).", "Together these used 3.0 vCPU-hours."]}}